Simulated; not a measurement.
{"formula": "TbB4", "space_group": "P4/mbm", "property": "relaxed structure and ground state", "method": {"name": "PBE", "program": "our DFT code", "in_general": "The crystal is relaxed with density functional theory in our DFT code, a plane-wave PAW code, using PBE, a GGA functional, with spin. DFT starts from a learned potential's guess (PET-MAD or PET-OMat) where that lies near the starting structure, and from the starting structure too where the guess goes far. A few collinear magnetic orders are tried wherever a moment survives, and the relaxation keeps the starting symmetry unless such an order lowers it. All this is at 0 K, for perfectly ordered crystals, without zero-point energy, spin–orbit coupling, a Hubbard U or long-range dispersion forces.", "caveats": ["Holding 4f in the core can leave false steps in formation energy against La and Lu, which keep it in the valence. We haven't measured them in PBE. A frozen 4f shell overstates the lanthanides' contraction. In our r²SCAN tests against measured cells, insulators' volumes were typically 2% too large with Pr or Nd and 1 to 2% too small with Dy to Tm, against 0.5% too large with Y, La or Lu.", "Our PAW files hold the 4f electrons of Tb in the core, as those of a trivalent ion, so its 4f moments and levels are left out unless a method treats that shell by name."]}, "notes": ["Tb is calculated as trivalent, with its 4f electrons held in the core, so their moment and levels are left out. Its PAW file is pslibrary's, regenerated by Quantum ESPRESSO 7.5's atomic code with an added f projector that was set by agreement with VASP.", "Holding 4f in the core can leave false steps in formation energy against La and Lu, which keep it in the valence. We haven't measured them in PBE. A frozen 4f shell overstates the lanthanides' contraction. In our r²SCAN tests against measured cells, insulators' volumes were typically 2% too large with Pr or Nd and 1 to 2% too small with Dy to Tm, against 0.5% too large with Y, La or Lu."], "values": {"volume_Å3_per_atom": 10.21, "density_g_per_cm3": 6.57, "formation_energy_eV_per_atom": -0.6, "band_gap_eV": 0.0, "magnetic_order_without_4f_moments": "none"}, "structure": {"cell": {"a": 7.117, "c": 4.032}, "sites": [["Tb", "4g", 0.1824, 0.6824, 0], ["B", "4e", 0, 0, 0.2033], ["B", "4h", 0.4128, 0.9128, 0.5], ["B", "8j", 0.0387, 0.1759, 0.5]], "relaxed_in": "PBE", "starting_structure": "a measured one from the Crystallography Open Database", "before_relaxation": {"space_group": "P4/mbm", "cell": {"a": 7.12, "c": 4.031}, "sites": [["Tb", "4g", 0.183, 0.683, 0], ["B", "4e", 0, 0, 0.207], ["B", "4h", 0.418, 0.918, 0.5], ["B", "8j", 0.044, 0.176, 0.5]]}}, "measured": ["Measured at an unlisted temperature: a = 7.120 Å and c = 4.031 Å (Elf et al., Solid State Communications, 1981; COD 1511519). The relaxed volume is 0.1% smaller. In the measured cell, the relaxed fractional coordinates put every atom within 0.06 Å of its measured place."], "notes_on_the_results": {"notes": ["Relaxed TbB₄: space group P4/mbm, 20 atoms in the primitive cell, 10.21 Å³ per atom, 6.57 g/cm³", "Neighbours: Tb has 18 B at 2.73 to 3.07 Å and 5 Tb (1 at 3.67 and 4 at 3.69 Å). B1 has 5 B (1 at 1.64 and 4 at 1.75 Å) and 4 Tb at 2.73 Å. B2 has 3 B (2 at 1.72 and 1 at 1.75 Å) and 6 Tb (4 at 2.86 and 2 at 3.07 Å). B3 has 5 B (1 at 1.72, 2 at 1.75 and 2 at 1.81 Å) and 4 Tb (2 at 2.75 and 2 at 2.83 Å).", "Formation energy: −0.600 eV per atom, from hcp Tb (space group P6_3/mmc) and α-rhombohedral B (space group R-3m).", "Magnetism: no moments survive from a start with parallel spins. Tb's 4f moment is left out, since its 4f electrons are held in the core.", "Band gap (PBE): none, so it is a metal. Its electrons could fill whole bands, but these overlap the next by at least 0.82 eV. The density of states at the Fermi level, averaged over about 0.1 eV, is 0.10 per eV per atom."]}, "run_times": {"this_calculation": ["Our DFT code, PBE single point, 4 runs (20 atoms): from 7 s (160 k-points, light settings) to 29 s (48 k-points, spin-polarised) on 4 vCPUs (Intel Xeon), summing to 68 s.", "Our DFT code, PBE relaxation (20 atoms, 180 k-points, 6 steps): 7 s on 16 vCPUs (AMD EPYC).", "Our DFT code, PBE single point with band energies (20 atoms, 216 k-points, bands at 128 k-points): 16 s on 16 vCPUs (Intel Xeon).", "Together these used 11 vCPU-minutes."]}}